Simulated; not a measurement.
{"material": "amorphous Zr₀.₇La₀.₃O₁.₈₅ on GaN", "family": "amorphous insulators on GaN and silicon carbide", "design": {"channel": "GaN", "host": "Zr", "guest": "La", "share": 0.3, "nitrogen": 0}, "what": "one periodic stack of amorphous Zr₀.₇La₀.₃O₁.₈₅ and GaN(0001), with two interfaces", "formula": "Ga120La10Zr24H18N120O72", "method": "Quenched from the melt with the learned potential PET-MAD, and partly relaxed in r²SCAN with the channel's inner planes held. The barriers use this stack's line-up, HSE06 edges for the channel, and dielectric-dependent PBE0 edges for the vibrating glass. The channel is two mirrored halves, whose backs are capped with hydrogen and face each other across a gap.", "check_against_measurements": {"summary": "Barriers for holes were compared with 18 photoemission values from three groups, mostly of simple oxides on GaN. A change of insulator within one group's values was 0.63 eV off, against 1.03 eV for predicting no change, but among the metal oxides alone it was hardly better than predicting no change. Barriers for electrons failed the same check (1.6 eV off, no better than no change), and oxynitrides, the interface's own dipole and the other properties are unchecked.", "properties": {"barrier for holes": {"bar": "missed, with an error in a change of 0.63 eV, where 0.5 was allowed and predicting no change gives 1.03", "least_change_taken_as_resolved": "0.65 eV"}}, "failed": {"barrier for electrons": "an error in a change of 1.63 eV, against a bar of 0.50 and 1.60 for predicting no change"}}, "known_limit": "Against 12 measured cases on GaN and SiC, ten of this method's conduction edges were within about 0.8 eV, as often high as low. MgO's was about 3 eV too low, and that of an oxide of Al and Ti 1.5 eV too high. So a change in the barrier for electrons between insulators was no better than predicting none.", "caveats": ["By our own rule, a cell is partly crystallised if its cations' strongest Bragg peak is over half a perfect crystal's. Glassy ones have 0.15 to 0.4 of it, and some lie between.", "The hybrid's gaps of these glasses can miss those of real films by about 2 eV either way. Silica's is 9.9 eV against a measured 8.9 (Afanas'ev and Stesmans, 2000), and MgO's barriers on GaN are 2.3 eV for holes and 0.1 for electrons, against a measured 1.2 and 2.8 (Supardan and colleagues, 2019)."], "against_photoemission": "This very pair wasn't compared. In the check's ZrO₂ on GaN, the insulator's conduction edge over the channel's valence edge is 0.32 eV below one group's measured value, and the barrier for holes is 0.75 eV above one group's measured value. This design may miss by another amount.", "quench_ps": 13.8, "partly_crystallised": false, "strongest_bragg_peak_of_the_cations": 0.2, "barriers_ev": {"electrons": 1.92, "holes": 0.653}, "r2scan_gap_at_one_k_point_ev": 2.163, "largest_force_left_ev_angstrom": 0.087, "structure_from_learned_potential": {"lattice_angstrom": [[9.567, 5.524, 0.0], [-9.567, 5.524, 0.0], [0.0, 0.0, 45.751]], "sites_fractional": [["Ga", 0.0138, 0.5094, 0.6143], ["Ga", 0.1679, 0.8391, 0.6106], ["Ga", 0.0002, 0.0027, 0.6135], ["Ga", 0.165, 0.3348, 0.6047], ["Ga", 0.3413, 0.6875, 0.6112], ["Ga", 0.3374, 0.1673, 0.6154], ["Ga", 0.4936, 0.4974, 0.6151], ["Ga", 0.6711, 0.8324, 0.6143], ["Ga", 0.4883, 0.9809, 0.6119], ["Ga", 0.663, 0.3329, 0.6177], ["Ga", 0.8393, 0.666, 0.6145], ["Ga", 0.8225, 0.1623, 0.6121], ["N", 0.1695, 0.6728, 0.5973], ["N", 0.3349, 0.0034, 0.5982], ["N", 0.1692, 0.1684, 0.5998], ["N", 0.3312, 0.5083, 0.6002], ["N", 0.5144, 0.8338, 0.5959], ["N", 0.5001, 0.3362, 0.6005], ["N", 0.6673, 0.6619, 0.6015], ["N", 0.8349, 0.001, 0.599], ["N", 0.6542, 0.1625, 0.6005], ["N", 0.8374, 0.4968, 0.6015], ["N", 0.9978, 0.8361, 0.5988], ["N", 0.9953, 0.3325, 0.5998], ["Ga", 0.1665, 0.6671, 0.5555], ["Ga", 0.3341, 0.0009, 0.556], ["Ga", 0.1673, 0.1641, 0.5559], ["Ga", 0.3361, 0.5035, 0.5559], ["Ga", 0.5027, 0.8343, 0.5548], ["Ga", 0.5008, 0.3336, 0.5576], ["Ga", 0.667, 0.6664, 0.5577], ["Ga", 0.8329, 0.9993, 0.5566], ["Ga", 0.6639, 0.1667, 0.5573], ["Ga", 0.8331, 0.4991, 0.5578], ["Ga", 0.9989, 0.833, 0.5563], ["Ga", 0.997, 0.3334, 0.5557], ["N", 0.0, 0.5, 0.5425], ["N", 0.1667, 0.8333, 0.5425], ["N", 0.0, 0.0, 0.5425], ["N", 0.1667, 0.3333, 0.5425], ["N", 0.3333, 0.6667, 0.5425], ["N", 0.3333, 0.1667, 0.5425], ["N", 0.5, 0.5, 0.5425], ["N", 0.6667, 0.8333, 0.5425], ["N", 0.5, 0.0, 0.5425], ["N", 0.6667, 0.3333, 0.5425], ["N", 0.8333, 0.6667, 0.5425], ["N", 0.8333, 0.1667, 0.5425], ["Ga", 0.0, 0.5, 0.4997], ["Ga", 0.1667, 0.8333, 0.4997], ["Ga", 0.0, 0.0, 0.4997], ["Ga", 0.1667, 0.3333, 0.4997], ["Ga", 0.3333, 0.6667, 0.4997], ["Ga", 0.3333, 0.1667, 0.4997], ["Ga", 0.5, 0.5, 0.4997], ["Ga", 0.6667, 0.8333, 0.4997], ["Ga", 0.5, 0.0, 0.4997], ["Ga", 0.6667, 0.3333, 0.4997], ["Ga", 0.8333, 0.6667, 0.4997], ["Ga", 0.8333, 0.1667, 0.4997], ["N", 0.1667, 0.6667, 0.4857], ["N", 0.3333, 1.0, 0.4857], ["N", 0.1667, 0.1667, 0.4857], ["N", 0.3333, 0.5, 0.4857], ["N", 0.5, 0.8333, 0.4857], ["N", 0.5, 0.3333, 0.4857], ["N", 0.6667, 0.6667, 0.4857], ["N", 0.8333, 1.0, 0.4857], ["N", 0.6667, 0.1667, 0.4857], ["N", 0.8333, 0.5, 0.4857], ["N", 0.0, 0.8333, 0.4857], ["N", 1.0, 0.3333, 0.4857], ["Ga", 0.1667, 0.6667, 0.443], ["Ga", 0.3333, 1.0, 0.443], ["Ga", 0.1667, 0.1667, 0.443], ["Ga", 0.3333, 0.5, 0.443], ["Ga", 0.5, 0.8333, 0.443], ["Ga", 0.5, 0.3333, 0.443], ["Ga", 0.6667, 0.6667, 0.443], ["Ga", 0.8333, 1.0, 0.443], ["Ga", 0.6667, 0.1667, 0.443], ["Ga", 0.8333, 0.5, 0.443], ["Ga", 0.0, 0.8333, 0.443], ["Ga", 1.0, 0.3333, 0.443], ["N", 0.0, 0.5, 0.429], ["N", 0.1667, 0.8333, 0.429], ["N", 0.0, 0.0, 0.429], ["N", 0.1667, 0.3333, 0.429], ["N", 0.3333, 0.6667, 0.429], ["N", 0.3333, 0.1667, 0.429], ["N", 0.5, 0.5, 0.429], ["N", 0.6667, 0.8333, 0.429], ["N", 0.5, 0.0, 0.429], ["N", 0.6667, 0.3333, 0.429], ["N", 0.8333, 0.6667, 0.429], ["N", 0.8333, 0.1667, 0.429], ["Ga", 0.0, 0.5, 0.3862], ["Ga", 0.1667, 0.8333, 0.3862], ["Ga", 0.0, 0.0, 0.3862], ["Ga", 0.1667, 0.3333, 0.3862], ["Ga", 0.3333, 0.6667, 0.3862], ["Ga", 0.3333, 0.1667, 0.3862], ["Ga", 0.5, 0.5, 0.3862], ["Ga", 0.6667, 0.8333, 0.3862], ["Ga", 0.5, 0.0, 0.3862], ["Ga", 0.6667, 0.3333, 0.3862], ["Ga", 0.8333, 0.6667, 0.3862], ["Ga", 0.8333, 0.1667, 0.3862], ["N", 0.1667, 0.6667, 0.3722], ["N", 0.3333, 1.0, 0.3722], ["N", 0.1667, 0.1667, 0.3722], ["N", 0.3333, 0.5, 0.3722], ["N", 0.5, 0.8333, 0.3722], ["N", 0.5, 0.3333, 0.3722], ["N", 0.6667, 0.6667, 0.3722], ["N", 0.8333, 1.0, 0.3722], ["N", 0.6667, 0.1667, 0.3722], ["N", 0.8333, 0.5, 0.3722], ["N", 0.0, 0.8333, 0.3722], ["N", 1.0, 0.3333, 0.3722], ["H", 0.3333, 1.0, 0.3499], ["H", 0.1667, 0.1667, 0.3499], ["H", 0.3333, 0.5, 0.3499], ["H", 0.5, 0.8333, 0.3499], ["H", 0.6667, 0.6667, 0.3499], ["H", 0.6667, 0.1667, 0.3499], ["H", 0.8333, 0.5, 0.3499], ["H", 0.0, 0.8333, 0.3499], ["H", 1.0, 0.3333, 0.3499], ["Ga", 0.9959, 0.4968, 0.0002], ["Ga", 0.1666, 0.8313, 0.9992], ["Ga", 0.9993, 0.9966, 0.0013], ["Ga", 0.1672, 0.3358, 0.0001], ["Ga", 0.3302, 0.6683, 0.9974], ["Ga", 0.3266, 0.1616, 0.9973], ["Ga", 0.501, 0.5059, 0.0001], ["Ga", 0.6661, 0.837, 0.0033], ["Ga", 0.5015, 0.0038, 0.9984], ["Ga", 0.668, 0.3332, 0.0067], ["Ga", 0.832, 0.6664, 0.9994], ["Ga", 0.8394, 0.1647, 0.9988], ["N", 0.1645, 0.6644, 0.0132], ["N", 0.3337, 0.0019, 0.0129], ["N", 0.1663, 0.1671, 0.0136], ["N", 0.334, 0.5043, 0.0138], ["N", 0.4953, 0.8353, 0.0137], ["N", 0.4969, 0.3318, 0.0116], ["N", 0.6669, 0.6677, 0.0144], ["N", 0.8354, 0.0002, 0.0155], ["N", 0.6718, 0.1672, 0.0136], ["N", 0.8316, 0.5006, 0.0153], ["N", 0.0, 0.8296, 0.0142], ["N", 0.0003, 0.3328, 0.0141], ["Ga", 0.1671, 0.6666, 0.0561], ["Ga", 0.3333, 0.0003, 0.056], ["Ga", 0.1667, 0.1669, 0.0565], ["Ga", 0.333, 0.5013, 0.0564], ["Ga", 0.4981, 0.8331, 0.0565], ["Ga", 0.4976, 0.3328, 0.0568], ["Ga", 0.6673, 0.6667, 0.057], ["Ga", 0.8343, 0.0006, 0.0575], ["Ga", 0.6676, 0.1648, 0.0571], ["Ga", 0.8349, 0.5018, 0.0578], ["Ga", 0.0003, 0.8326, 0.0566], ["Ga", 0.0001, 0.3331, 0.0565], ["N", 0.0, 0.5, 0.0708], ["N", 0.1667, 0.8333, 0.0708], ["N", 0.0, 0.0, 0.0708], ["N", 0.1667, 0.3333, 0.0708], ["N", 0.3333, 0.6667, 0.0708], ["N", 0.3333, 0.1667, 0.0708], ["N", 0.5, 0.5, 0.0708], ["N", 0.6667, 0.8333, 0.0708], ["N", 0.5, 0.0, 0.0708], ["N", 0.6667, 0.3333, 0.0708], ["N", 0.8333, 0.6667, 0.0708], ["N", 0.8333, 0.1667, 0.0708], ["Ga", 0.0, 0.5, 0.1135], ["Ga", 0.1667, 0.8333, 0.1135], ["Ga", 0.0, 0.0, 0.1135], ["Ga", 0.1667, 0.3333, 0.1135], ["Ga", 0.3333, 0.6667, 0.1135], ["Ga", 0.3333, 0.1667, 0.1135], ["Ga", 0.5, 0.5, 0.1135], ["Ga", 0.6667, 0.8333, 0.1135], ["Ga", 0.5, 0.0, 0.1135], ["Ga", 0.6667, 0.3333, 0.1135], ["Ga", 0.8333, 0.6667, 0.1135], ["Ga", 0.8333, 0.1667, 0.1135], ["N", 0.1667, 0.6667, 0.1275], ["N", 0.3333, 1.0, 0.1275], ["N", 0.1667, 0.1667, 0.1275], ["N", 0.3333, 0.5, 0.1275], ["N", 0.5, 0.8333, 0.1275], ["N", 0.5, 0.3333, 0.1275], ["N", 0.6667, 0.6667, 0.1275], ["N", 0.8333, 1.0, 0.1275], ["N", 0.6667, 0.1667, 0.1275], ["N", 0.8333, 0.5, 0.1275], ["N", 0.0, 0.8333, 0.1275], ["N", 1.0, 0.3333, 0.1275], ["Ga", 0.1667, 0.6667, 0.1703], ["Ga", 0.3333, 1.0, 0.1703], ["Ga", 0.1667, 0.1667, 0.1703], ["Ga", 0.3333, 0.5, 0.1703], ["Ga", 0.5, 0.8333, 0.1703], ["Ga", 0.5, 0.3333, 0.1703], ["Ga", 0.6667, 0.6667, 0.1703], ["Ga", 0.8333, 1.0, 0.1703], ["Ga", 0.6667, 0.1667, 0.1703], ["Ga", 0.8333, 0.5, 0.1703], ["Ga", 0.0, 0.8333, 0.1703], ["Ga", 1.0, 0.3333, 0.1703], ["N", 0.0, 0.5, 0.1843], ["N", 0.1667, 0.8333, 0.1843], ["N", 0.0, 0.0, 0.1843], ["N", 0.1667, 0.3333, 0.1843], ["N", 0.3333, 0.6667, 0.1843], ["N", 0.3333, 0.1667, 0.1843], ["N", 0.5, 0.5, 0.1843], ["N", 0.6667, 0.8333, 0.1843], ["N", 0.5, 0.0, 0.1843], ["N", 0.6667, 0.3333, 0.1843], ["N", 0.8333, 0.6667, 0.1843], ["N", 0.8333, 0.1667, 0.1843], ["Ga", 0.0, 0.5, 0.2271], ["Ga", 0.1667, 0.8333, 0.2271], ["Ga", 0.0, 0.0, 0.2271], ["Ga", 0.1667, 0.3333, 0.2271], ["Ga", 0.3333, 0.6667, 0.2271], ["Ga", 0.3333, 0.1667, 0.2271], ["Ga", 0.5, 0.5, 0.2271], ["Ga", 0.6667, 0.8333, 0.2271], ["Ga", 0.5, 0.0, 0.2271], ["Ga", 0.6667, 0.3333, 0.2271], ["Ga", 0.8333, 0.6667, 0.2271], ["Ga", 0.8333, 0.1667, 0.2271], ["N", 0.1667, 0.6667, 0.2411], ["N", 0.3333, 1.0, 0.2411], ["N", 0.1667, 0.1667, 0.2411], ["N", 0.3333, 0.5, 0.2411], ["N", 0.5, 0.8333, 0.2411], ["N", 0.5, 0.3333, 0.2411], ["N", 0.6667, 0.6667, 0.2411], ["N", 0.8333, 1.0, 0.2411], ["N", 0.6667, 0.1667, 0.2411], ["N", 0.8333, 0.5, 0.2411], ["N", 0.0, 0.8333, 0.2411], ["N", 1.0, 0.3333, 0.2411], ["H", 0.3333, 1.0, 0.2634], ["H", 0.1667, 0.1667, 0.2634], ["H", 0.3333, 0.5, 0.2634], ["H", 0.5, 0.8333, 0.2634], ["H", 0.6667, 0.6667, 0.2634], ["H", 0.6667, 0.1667, 0.2634], ["H", 0.8333, 0.5, 0.2634], ["H", 0.0, 0.8333, 0.2634], ["H", 1.0, 0.3333, 0.2634], ["O", 0.9914, 0.0059, 0.6548], ["O", 0.1839, 0.3508, 0.96], ["O", 0.8185, 0.6352, 0.9602], ["Zr", 0.8246, 0.0136, 0.6754], ["O", 0.7508, 0.0709, 0.9058], ["O", 0.1098, 0.9686, 0.7162], ["La", 0.8808, 0.4407, 0.6843], ["O", 0.4211, 0.8052, 0.8284], ["O", 0.5503, 0.9515, 0.7714], ["Zr", 0.5224, 0.6945, 0.9353], ["Zr", 0.8211, 0.4994, 0.7566], ["Zr", 0.8933, 0.9066, 0.7421], ["O", 0.7671, 0.3536, 0.8489], ["O", 0.9633, 0.475, 0.9613], ["Zr", 0.9907, 0.7798, 0.8033], ["O", 0.3527, 0.9103, 0.704], ["O", 0.4787, 0.5535, 0.7215], ["O", 0.8657, 0.1435, 0.9598], ["O", 0.0677, 0.9597, 0.7714], ["Zr", 0.47, 0.5033, 0.7635], ["O", 0.1585, 0.8517, 0.6503], ["O", 0.2113, 0.8462, 0.7913], ["O", 0.6193, 0.7546, 0.855], ["O", 0.6668, 0.8506, 0.9634], ["O", 0.843, 0.8271, 0.7005], ["Zr", 0.8968, 0.5689, 0.9302], ["Zr", 0.3393, 0.3332, 0.8671], ["O", 0.2672, 0.143, 0.8532], ["Zr", 0.6472, 0.3694, 0.8853], ["O", 0.4652, 0.3327, 0.9032], ["O", 0.7338, 0.2999, 0.7788], ["O", 0.3847, 0.8288, 0.6414], ["O", 0.453, 0.489, 0.6549], ["O", 0.081, 0.5382, 0.6529], ["O", 0.6801, 0.8357, 0.655], ["O", 0.2978, 0.3281, 0.7729], ["Zr", 0.5431, 0.1227, 0.7687], ["O", 0.4402, 0.654, 0.7787], ["La", 0.0067, 0.3291, 0.9258], ["La", 0.6607, 0.8599, 0.8091], ["O", 0.5723, 0.1436, 0.879], ["O", 0.1752, 0.836, 0.9588], ["O", 0.7881, 0.1368, 0.6511], ["O", 0.7162, 0.7892, 0.7603], ["O", 0.339, 0.6869, 0.9563], ["O", 0.7517, 0.9899, 0.7176], ["O", 0.3495, 0.0766, 0.7497], ["Zr", 0.2032, 0.1532, 0.7503], ["O", 0.8039, 0.5718, 0.8879], ["O", 0.126, 0.5612, 0.8125], ["Zr", 0.2876, 0.7066, 0.7946], ["O", 0.072, 0.7152, 0.701], ["O", 0.7427, 0.501, 0.7167], ["O", 0.5027, 0.1666, 0.8097], ["Zr", 0.3358, 0.3442, 0.9358], ["O", 0.5257, 0.0498, 0.9596], ["La", 0.6583, 0.6057, 0.6834], ["Zr", 0.0221, 0.8521, 0.6791], ["O", 0.4134, 0.5571, 0.9036], ["O", 0.2617, 0.7261, 0.876], ["O", 0.7624, 0.3551, 0.9182], ["Zr", 0.135, 0.9653, 0.9308], ["O", 0.9661, 0.7124, 0.7556], ["O", 0.3287, 0.6398, 0.6926], ["O", 0.204, 0.2872, 0.9028], ["Zr", 0.8337, 0.969, 0.9349], ["O", 0.0652, 0.7902, 0.844], ["O", 0.3274, 0.49, 0.8467], ["O", 0.9916, 0.126, 0.7473], ["O", 0.9931, 0.9689, 0.9611], ["O", 0.2976, 0.1611, 0.956], ["Zr", 0.6554, 0.3711, 0.8149], ["O", 0.7671, 0.0732, 0.8309], ["O", 0.0435, 0.7754, 0.9117], ["O", 0.863, 0.6733, 0.6553], ["La", 0.4956, 0.7997, 0.7302], ["O", 0.616, 0.4582, 0.7759], ["Zr", 0.5479, 0.0382, 0.9181], ["La", 0.8534, 0.797, 0.8722], ["O", 0.27, 0.7298, 0.7491], ["O", 0.9876, 0.9885, 0.906], ["La", 0.3201, 0.9739, 0.8497], ["O", 0.97, 0.3201, 0.8741], ["Zr", 0.8543, 0.2027, 0.734], ["Zr", 0.2433, 0.7517, 0.9211], ["O", 0.4904, 0.5184, 0.9594], ["O", 0.9254, 0.4155, 0.7356], ["La", 0.2735, 0.4161, 0.6881], ["O", 0.6488, 0.1718, 0.7269], ["O", 0.5476, 0.4022, 0.8476], ["O", 0.3217, 0.9668, 0.9094], ["O", 0.3054, 0.2574, 0.7138], ["La", 0.0273, 0.5514, 0.8565], ["Zr", 0.2451, 0.7471, 0.6762], ["Zr", 0.4195, 0.6755, 0.8655], ["O", 0.8548, 0.5635, 0.8041], ["La", 0.4468, 0.1604, 0.6942], ["O", 0.3388, 0.1594, 0.6545], ["Zr", 0.7784, 0.1764, 0.8648], ["Zr", 0.1812, 0.8491, 0.7437], ["O", 0.4724, 0.8326, 0.9109], ["O", 0.9456, 0.245, 0.6965], ["O", 0.0738, 0.5605, 0.9117], ["O", 0.8622, 0.8358, 0.8201], ["O", 0.7098, 0.7851, 0.9135], ["O", 0.6668, 0.3492, 0.6581]]}, "structure_after_r2scan": {"lattice_angstrom": [[9.567, 5.524, 0.0], [-9.567, 5.524, 0.0], [0.0, 0.0, 45.751]], "sites_fractional": [["Ga", 0.0129, 0.5076, 0.6144], ["Ga", 0.1664, 0.8376, 0.6111], ["Ga", 0.9991, 0.0011, 0.614], ["Ga", 0.1647, 0.3345, 0.6053], ["Ga", 0.3404, 0.6864, 0.6115], ["Ga", 0.3384, 0.1656, 0.6155], ["Ga", 0.4913, 0.4952, 0.6154], ["Ga", 0.6693, 0.8316, 0.6143], ["Ga", 0.4866, 0.9797, 0.6125], ["Ga", 0.6623, 0.332, 0.6178], ["Ga", 0.8372, 0.6641, 0.6146], ["Ga", 0.8229, 0.1618, 0.6125], ["N", 0.1687, 0.6718, 0.5975], ["N", 0.3335, 0.0009, 0.5981], ["N", 0.1691, 0.1677, 0.6002], ["N", 0.3307, 0.5077, 0.6], ["N", 0.5128, 0.8335, 0.596], ["N", 0.4997, 0.3352, 0.6003], ["N", 0.6654, 0.6607, 0.6014], ["N", 0.8345, 0.0003, 0.5991], ["N", 0.6539, 0.1609, 0.6009], ["N", 0.837, 0.4961, 0.6012], ["N", 0.9965, 0.8349, 0.5989], ["N", 0.9951, 0.3316, 0.5995], ["Ga", 0.1664, 0.6672, 0.5558], ["Ga", 0.3339, 0.0005, 0.5562], ["Ga", 0.1672, 0.1641, 0.5564], ["Ga", 0.3359, 0.5035, 0.5561], ["Ga", 0.5026, 0.8343, 0.555], ["Ga", 0.5008, 0.3336, 0.5578], ["Ga", 0.6668, 0.6661, 0.5579], ["Ga", 0.8329, 0.9992, 0.5568], ["Ga", 0.6634, 0.1662, 0.5577], ["Ga", 0.8331, 0.499, 0.558], ["Ga", 0.9987, 0.833, 0.5566], ["Ga", 0.997, 0.3333, 0.556], ["N", 0.0, 0.5, 0.5425], ["N", 0.1667, 0.8333, 0.5425], ["N", 0.0, 0.0, 0.5425], ["N", 0.1667, 0.3333, 0.5425], ["N", 0.3333, 0.6667, 0.5425], ["N", 0.3333, 0.1667, 0.5425], ["N", 0.5, 0.5, 0.5425], ["N", 0.6667, 0.8333, 0.5425], ["N", 0.5, 0.0, 0.5425], ["N", 0.6667, 0.3333, 0.5425], ["N", 0.8333, 0.6667, 0.5425], ["N", 0.8333, 0.1667, 0.5425], ["Ga", 0.0, 0.5, 0.4997], ["Ga", 0.1667, 0.8333, 0.4997], ["Ga", 0.0, 0.0, 0.4997], ["Ga", 0.1667, 0.3333, 0.4997], ["Ga", 0.3333, 0.6667, 0.4997], ["Ga", 0.3333, 0.1667, 0.4997], ["Ga", 0.5, 0.5, 0.4997], ["Ga", 0.6667, 0.8333, 0.4997], ["Ga", 0.5, 0.0, 0.4997], ["Ga", 0.6667, 0.3333, 0.4997], ["Ga", 0.8333, 0.6667, 0.4997], ["Ga", 0.8333, 0.1667, 0.4997], ["N", 0.1667, 0.6667, 0.4857], ["N", 0.3333, 1.0, 0.4857], ["N", 0.1667, 0.1667, 0.4857], ["N", 0.3333, 0.5, 0.4857], ["N", 0.5, 0.8333, 0.4857], ["N", 0.5, 0.3333, 0.4857], ["N", 0.6667, 0.6667, 0.4857], ["N", 0.8333, 1.0, 0.4857], ["N", 0.6667, 0.1667, 0.4857], ["N", 0.8333, 0.5, 0.4857], ["N", 0.0, 0.8333, 0.4857], ["N", 1.0, 0.3333, 0.4857], ["Ga", 0.1667, 0.6667, 0.443], ["Ga", 0.3333, 1.0, 0.443], ["Ga", 0.1667, 0.1667, 0.443], ["Ga", 0.3333, 0.5, 0.443], ["Ga", 0.5, 0.8333, 0.443], ["Ga", 0.5, 0.3333, 0.443], ["Ga", 0.6667, 0.6667, 0.443], ["Ga", 0.8333, 1.0, 0.443], ["Ga", 0.6667, 0.1667, 0.443], ["Ga", 0.8333, 0.5, 0.443], ["Ga", 0.0, 0.8333, 0.443], ["Ga", 1.0, 0.3333, 0.443], ["N", 0.0, 0.5, 0.429], ["N", 0.1667, 0.8333, 0.429], ["N", 0.0, 0.0, 0.429], ["N", 0.1667, 0.3333, 0.429], ["N", 0.3333, 0.6667, 0.429], ["N", 0.3333, 0.1667, 0.429], ["N", 0.5, 0.5, 0.429], ["N", 0.6667, 0.8333, 0.429], ["N", 0.5, 0.0, 0.429], ["N", 0.6667, 0.3333, 0.429], ["N", 0.8333, 0.6667, 0.429], ["N", 0.8333, 0.1667, 0.429], ["Ga", 0.0, 0.5, 0.3862], ["Ga", 0.1667, 0.8333, 0.3862], ["Ga", 0.0, 0.0, 0.3862], ["Ga", 0.1667, 0.3333, 0.3862], ["Ga", 0.3333, 0.6667, 0.3862], ["Ga", 0.3333, 0.1667, 0.3862], ["Ga", 0.5, 0.5, 0.3862], ["Ga", 0.6667, 0.8333, 0.3862], ["Ga", 0.5, 0.0, 0.3862], ["Ga", 0.6667, 0.3333, 0.3862], ["Ga", 0.8333, 0.6667, 0.3862], ["Ga", 0.8333, 0.1667, 0.3862], ["N", 0.1667, 0.6667, 0.3722], ["N", 0.3333, 1.0, 0.3722], ["N", 0.1667, 0.1667, 0.3722], ["N", 0.3333, 0.5, 0.3722], ["N", 0.5, 0.8333, 0.3722], ["N", 0.5, 0.3333, 0.3722], ["N", 0.6667, 0.6667, 0.3722], ["N", 0.8333, 1.0, 0.3722], ["N", 0.6667, 0.1667, 0.3722], ["N", 0.8333, 0.5, 0.3722], ["N", 0.0, 0.8333, 0.3722], ["N", 1.0, 0.3333, 0.3722], ["H", 0.3333, 1.0, 0.3499], ["H", 0.1667, 0.1667, 0.3499], ["H", 0.3333, 0.5, 0.3499], ["H", 0.5, 0.8333, 0.3499], ["H", 0.6667, 0.6667, 0.3499], ["H", 0.6667, 0.1667, 0.3499], ["H", 0.8333, 0.5, 0.3499], ["H", 0.0, 0.8333, 0.3499], ["H", 1.0, 0.3333, 0.3499], ["Ga", 0.9956, 0.4961, 0.0002], ["Ga", 0.1669, 0.8312, 0.9992], ["Ga", 0.9995, 0.9964, 0.0009], ["Ga", 0.1681, 0.3356, 0.9999], ["Ga", 0.3305, 0.6682, 0.9975], ["Ga", 0.327, 0.1613, 0.9971], ["Ga", 0.5015, 0.5057, 0.0], ["Ga", 0.6664, 0.8366, 0.0032], ["Ga", 0.5018, 0.0037, 0.9984], ["Ga", 0.6689, 0.3332, 0.0059], ["Ga", 0.8328, 0.6662, 0.9993], ["Ga", 0.8401, 0.1643, 0.9987], ["N", 0.1646, 0.6641, 0.0133], ["N", 0.3342, 0.0018, 0.013], ["N", 0.1667, 0.1667, 0.0136], ["N", 0.3347, 0.5044, 0.0138], ["N", 0.496, 0.8354, 0.0138], ["N", 0.4975, 0.3317, 0.0118], ["N", 0.6676, 0.6675, 0.0144], ["N", 0.8359, 0.9995, 0.0155], ["N", 0.6726, 0.1673, 0.0136], ["N", 0.8319, 0.5006, 0.0154], ["N", 0.0006, 0.8298, 0.0143], ["N", 0.0011, 0.3324, 0.0142], ["Ga", 0.167, 0.6666, 0.056], ["Ga", 0.3333, 0.0003, 0.0558], ["Ga", 0.1666, 0.1668, 0.0562], ["Ga", 0.333, 0.5013, 0.0562], ["Ga", 0.4981, 0.8331, 0.0563], ["Ga", 0.4977, 0.3327, 0.0564], ["Ga", 0.6673, 0.6667, 0.0568], ["Ga", 0.8344, 0.0005, 0.0573], ["Ga", 0.6678, 0.165, 0.0568], ["Ga", 0.8347, 0.5017, 0.0576], ["Ga", 0.0003, 0.8327, 0.0565], ["Ga", 0.0002, 0.333, 0.0564], ["N", 0.0, 0.5, 0.0708], ["N", 0.1667, 0.8333, 0.0708], ["N", 0.0, 0.0, 0.0708], ["N", 0.1667, 0.3333, 0.0708], ["N", 0.3333, 0.6667, 0.0708], ["N", 0.3333, 0.1667, 0.0708], ["N", 0.5, 0.5, 0.0708], ["N", 0.6667, 0.8333, 0.0708], ["N", 0.5, 0.0, 0.0708], ["N", 0.6667, 0.3333, 0.0708], ["N", 0.8333, 0.6667, 0.0708], ["N", 0.8333, 0.1667, 0.0708], ["Ga", 0.0, 0.5, 0.1135], ["Ga", 0.1667, 0.8333, 0.1135], ["Ga", 0.0, 0.0, 0.1135], ["Ga", 0.1667, 0.3333, 0.1135], ["Ga", 0.3333, 0.6667, 0.1135], ["Ga", 0.3333, 0.1667, 0.1135], ["Ga", 0.5, 0.5, 0.1135], ["Ga", 0.6667, 0.8333, 0.1135], ["Ga", 0.5, 0.0, 0.1135], ["Ga", 0.6667, 0.3333, 0.1135], ["Ga", 0.8333, 0.6667, 0.1135], ["Ga", 0.8333, 0.1667, 0.1135], ["N", 0.1667, 0.6667, 0.1275], ["N", 0.3333, 1.0, 0.1275], ["N", 0.1667, 0.1667, 0.1275], ["N", 0.3333, 0.5, 0.1275], ["N", 0.5, 0.8333, 0.1275], ["N", 0.5, 0.3333, 0.1275], ["N", 0.6667, 0.6667, 0.1275], ["N", 0.8333, 1.0, 0.1275], ["N", 0.6667, 0.1667, 0.1275], ["N", 0.8333, 0.5, 0.1275], ["N", 0.0, 0.8333, 0.1275], ["N", 1.0, 0.3333, 0.1275], ["Ga", 0.1667, 0.6667, 0.1703], ["Ga", 0.3333, 1.0, 0.1703], ["Ga", 0.1667, 0.1667, 0.1703], ["Ga", 0.3333, 0.5, 0.1703], ["Ga", 0.5, 0.8333, 0.1703], ["Ga", 0.5, 0.3333, 0.1703], ["Ga", 0.6667, 0.6667, 0.1703], ["Ga", 0.8333, 1.0, 0.1703], ["Ga", 0.6667, 0.1667, 0.1703], ["Ga", 0.8333, 0.5, 0.1703], ["Ga", 0.0, 0.8333, 0.1703], ["Ga", 1.0, 0.3333, 0.1703], ["N", 0.0, 0.5, 0.1843], ["N", 0.1667, 0.8333, 0.1843], ["N", 0.0, 0.0, 0.1843], ["N", 0.1667, 0.3333, 0.1843], ["N", 0.3333, 0.6667, 0.1843], ["N", 0.3333, 0.1667, 0.1843], ["N", 0.5, 0.5, 0.1843], ["N", 0.6667, 0.8333, 0.1843], ["N", 0.5, 0.0, 0.1843], ["N", 0.6667, 0.3333, 0.1843], ["N", 0.8333, 0.6667, 0.1843], ["N", 0.8333, 0.1667, 0.1843], ["Ga", 0.0, 0.5, 0.2271], ["Ga", 0.1667, 0.8333, 0.2271], ["Ga", 0.0, 0.0, 0.2271], ["Ga", 0.1667, 0.3333, 0.2271], ["Ga", 0.3333, 0.6667, 0.2271], ["Ga", 0.3333, 0.1667, 0.2271], ["Ga", 0.5, 0.5, 0.2271], ["Ga", 0.6667, 0.8333, 0.2271], ["Ga", 0.5, 0.0, 0.2271], ["Ga", 0.6667, 0.3333, 0.2271], ["Ga", 0.8333, 0.6667, 0.2271], ["Ga", 0.8333, 0.1667, 0.2271], ["N", 0.1667, 0.6667, 0.2411], ["N", 0.3333, 1.0, 0.2411], ["N", 0.1667, 0.1667, 0.2411], ["N", 0.3333, 0.5, 0.2411], ["N", 0.5, 0.8333, 0.2411], ["N", 0.5, 0.3333, 0.2411], ["N", 0.6667, 0.6667, 0.2411], ["N", 0.8333, 1.0, 0.2411], ["N", 0.6667, 0.1667, 0.2411], ["N", 0.8333, 0.5, 0.2411], ["N", 0.0, 0.8333, 0.2411], ["N", 1.0, 0.3333, 0.2411], ["H", 0.3333, 1.0, 0.2634], ["H", 0.1667, 0.1667, 0.2634], ["H", 0.3333, 0.5, 0.2634], ["H", 0.5, 0.8333, 0.2634], ["H", 0.6667, 0.6667, 0.2634], ["H", 0.6667, 0.1667, 0.2634], ["H", 0.8333, 0.5, 0.2634], ["H", 0.0, 0.8333, 0.2634], ["H", 1.0, 0.3333, 0.2634], ["O", 0.9883, 0.001, 0.655], ["O", 0.1856, 0.3503, 0.96], ["O", 0.8191, 0.6335, 0.9603], ["Zr", 0.8231, 0.0115, 0.6757], ["O", 0.7505, 0.0679, 0.9065], ["O", 0.0993, 0.9584, 0.7168], ["La", 0.8772, 0.4285, 0.6845], ["O", 0.4155, 0.7945, 0.8286], ["O", 0.5446, 0.9408, 0.7718], ["Zr", 0.5205, 0.6924, 0.9353], ["Zr", 0.8134, 0.4866, 0.7568], ["Zr", 0.8849, 0.8999, 0.7419], ["O", 0.7655, 0.3447, 0.8488], ["O", 0.9562, 0.4677, 0.9618], ["Zr", 0.9842, 0.7668, 0.8031], ["O", 0.3473, 0.9048, 0.7039], ["O", 0.4734, 0.5455, 0.7219], ["O", 0.868, 0.1398, 0.9603], ["O", 0.0582, 0.9453, 0.7712], ["Zr", 0.4653, 0.4926, 0.7637], ["O", 0.1517, 0.8443, 0.6505], ["O", 0.2084, 0.8393, 0.7915], ["O", 0.6107, 0.7389, 0.8552], ["O", 0.6665, 0.8466, 0.9635], ["O", 0.8347, 0.8178, 0.7003], ["Zr", 0.8946, 0.564, 0.9303], ["Zr", 0.3347, 0.3191, 0.8667], ["O", 0.2621, 0.1305, 0.8527], ["Zr", 0.6462, 0.3628, 0.8852], ["O", 0.4655, 0.3299, 0.903], ["O", 0.7303, 0.2861, 0.7787], ["O", 0.3824, 0.8264, 0.6417], ["O", 0.4461, 0.4799, 0.6546], ["O", 0.0782, 0.5311, 0.6528], ["O", 0.6764, 0.839, 0.6547], ["O", 0.293, 0.3189, 0.773], ["Zr", 0.536, 0.1112, 0.7689], ["O", 0.4345, 0.6426, 0.779], ["La", 0.0046, 0.3244, 0.9263], ["La", 0.6553, 0.8485, 0.8097], ["O", 0.5724, 0.1388, 0.8793], ["O", 0.1758, 0.8348, 0.9592], ["O", 0.7995, 0.1463, 0.6518], ["O", 0.7101, 0.7768, 0.7602], ["O", 0.3381, 0.6866, 0.9568], ["O", 0.7501, 0.9834, 0.7178], ["O", 0.3428, 0.0695, 0.7501], ["Zr", 0.1938, 0.1425, 0.7512], ["O", 0.8046, 0.5655, 0.8876], ["O", 0.1217, 0.5556, 0.8124], ["Zr", 0.2837, 0.6983, 0.7943], ["O", 0.0662, 0.7073, 0.7008], ["O", 0.7348, 0.4883, 0.7166], ["O", 0.4995, 0.1524, 0.81], ["Zr", 0.3371, 0.3434, 0.9354], ["O", 0.5271, 0.0499, 0.9598], ["La", 0.6514, 0.5915, 0.684], ["Zr", 0.0138, 0.8425, 0.6795], ["O", 0.4047, 0.5514, 0.9048], ["O", 0.2581, 0.7202, 0.8762], ["O", 0.7577, 0.3503, 0.9189], ["Zr", 0.1354, 0.9634, 0.9306], ["O", 0.9652, 0.6959, 0.7561], ["O", 0.3207, 0.6324, 0.6928], ["O", 0.2032, 0.2749, 0.903], ["Zr", 0.8325, 0.9644, 0.9346], ["O", 0.0595, 0.7801, 0.8439], ["O", 0.3212, 0.4774, 0.8475], ["O", 0.9826, 0.1177, 0.7497], ["O", 0.9933, 0.9665, 0.9612], ["O", 0.2988, 0.1603, 0.9563], ["Zr", 0.6514, 0.359, 0.815], ["O", 0.7673, 0.059, 0.8327], ["O", 0.0446, 0.7713, 0.9124], ["O", 0.8567, 0.6681, 0.655], ["La", 0.492, 0.7894, 0.7307], ["O", 0.6069, 0.4393, 0.7753], ["Zr", 0.5441, 0.0337, 0.9183], ["La", 0.851, 0.7901, 0.8718], ["O", 0.2653, 0.7218, 0.749], ["O", 0.9849, 0.981, 0.906], ["La", 0.3135, 0.9578, 0.8489], ["O", 0.9682, 0.3143, 0.8749], ["Zr", 0.8498, 0.1951, 0.7352], ["Zr", 0.2404, 0.7479, 0.9213], ["O", 0.4909, 0.5176, 0.9596], ["O", 0.9197, 0.4059, 0.7353], ["La", 0.2613, 0.4071, 0.6886], ["O", 0.6429, 0.1613, 0.7269], ["O", 0.5428, 0.3895, 0.8472], ["O", 0.3203, 0.9637, 0.9097], ["O", 0.2911, 0.2465, 0.7141], ["La", 0.0225, 0.5426, 0.8569], ["Zr", 0.2408, 0.7431, 0.6764], ["Zr", 0.4121, 0.6635, 0.8655], ["O", 0.8446, 0.551, 0.8039], ["La", 0.4423, 0.1536, 0.6957], ["O", 0.3445, 0.1497, 0.6542], ["Zr", 0.7775, 0.1689, 0.8652], ["Zr", 0.1735, 0.8391, 0.7441], ["O", 0.47, 0.8294, 0.9112], ["O", 0.9502, 0.2373, 0.6981], ["O", 0.0713, 0.5555, 0.9127], ["O", 0.8555, 0.822, 0.8197], ["O", 0.7064, 0.7814, 0.9133], ["O", 0.6667, 0.3488, 0.6579]]}, "definitions": "The barrier for holes is the channel's valence edge less the insulator's, and that for electrons is the insulator's conduction edge less the channel's. By our own rule, the glass's valence edge passes over one filled level for every 20 anions, which in oxides usually puts it 0.2 to 0.7 eV under the highest, and with nitrogen can put it further. Its conduction edge passes over up to as many empty levels that are spread over fewer than ten atoms.", "run_times": ["r²SCAN and HSE06 on the channel's crystal (4 atoms): 11 s on 16 vCPUs (Intel Xeon).", "melt, quench and vibrations of the glass with PET-MAD, 6 runs (97 atoms): 1,274 to 2,112 s each on 4 vCPUs (AMD EPYC, Intel Xeon).", "r²SCAN relaxation of the glass in the DFT code, 6 runs (97 atoms): 145 to 419 s each on 16 vCPUs (AMD EPYC).", "levels of the glass in the DFT code, once with HSE06 and twice with dielectric-dependent PBE0, 6 runs (97 atoms): 240 to 477 s each on 16 vCPUs (AMD EPYC, Intel Xeon).", "melt and quench of the insulator on the channel with PET-MAD, 10 runs (274 atoms): 848 to 3,714 s each on 16 vCPUs (AMD EPYC).", "r²SCAN relaxation of the stack in the DFT code, 10 runs (364 atoms): 398 to 712 s each on 16 vCPUs (Intel Xeon)."]}